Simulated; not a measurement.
{"fragment": "SiI3", "formula": "SiI3", "face": "ZrSi₂(021)", "about": "Part of a network of reactions for the thermal atomic layer deposition of ZrSi2 on itself. The slab was cut from the crystal at rev-vdW-DF2's lattice (a = 3.698, b = 14.789, c = 3.674 Å), and is 8.9 Å thick, with its lowest 56% of atoms held and Si outermost. In rev-vdW-DF2 it had the lowest surface energy, by only 2.8%, of 36 endings of 9 low-index faces that aren't polar, each in its smallest cell, at chemical potentials midway between those of the film's equilibria with its two neighbouring solids. In rev-vdW-DF2's tests of this slab with Cl, CO and an adatom, a finer k-mesh than the energies' moved an energy of adsorption by up to 0.02 eV (1.3%), a wider cell (where the site was the same) by 0.03 eV (2.3%), and more held layers by 0.10 eV (7.1%), where the percentages are of those energies' mean size. By rev-vdW-DF2's static energies this ending would take up more Si even at the film's Si-poor limit, so a lone fragment here binds to a face that would probably be partly covered.", "method": "Plane-wave PAW DFT. rev-vdW-DF2 made the structures and vibrations, from starts that learned potentials proposed, and r²SCAN+rVV10, optB88-vdW and RPBE are single points on those structures. optB88-vdW is close kin to rev-vdW-DF2, so their agreement shows little, and RPBE has no dispersion, so it binds large fragments too weakly. A star marks what is adsorbed. Each fragment is alone in its cell on a clean face, where a film that grows is crowded and rough. Energies are electronic, with no zero-point energy unless they say so. The slab is Zr18Si36, with its lowest 30 atoms held, in a cell of 0.92 nm² by 25 Å, with a dipole correction. Its k-mesh is 2×2 shifted for structures and 3×3 for energies, which are extrapolated from a Gaussian smearing of 0.2 eV. Each energy had a search for lower electronic states. rev-vdW-DF2's also tested for a magnet, and the other methods have spin only where it found one. Free molecules and solids were relaxed in rev-vdW-DF2 too, in cells and meshes of their own, and each method has one cutoff for them and the slab. Atoms count as bonded within 1.22 times the sum of their covalent radii plus 0.1 Å, and hollows of different stacking aren't told apart. Wavenumbers are with the slab held still, so by the reduced mass the stretch of a bond to one of its atoms is too low, by up to about half where that atom is much the lighter.", "search": "The learned potential PET-MAD relaxed 112 starts, which were made by docking it at random sites. It then tried 64 changes to the lowest. Another learned potential relaxed 144 more starts. DFT relaxed 6 of the proposed structures.", "known_errors": ["Against 9 binding energies of H, O and small molecules on Ru, Rh and Ir, derived from measurements, the mean absolute error was 0.33 eV (29% of the mean size) in rev-vdW-DF2, 0.49 (43%) in r²SCAN+rVV10, 0.33 (29%) in optB88-vdW and 0.29 (25%) in RPBE. In rev-vdW-DF2, all of them were too strong. RPBE's error is mostly that of NH₃ and two alkanes, which it binds too weakly or not at all. In rev-vdW-DF2, 7 differences between them of over 0.2 eV (0.61 on average) were 25% off, and 100% had the right sign. So rev-vdW-DF2 missed our pass mark (0.2 eV and 25%, with differences under 50% off and 85% right in sign). Trends between faces are barely tested. No measured case had a halogen, a precursor or a large ligand, or was on Mo or a compound.", "A random 75 early fragments were searched again, about three times as hard and from another seed. In rev-vdW-DF2 that found a state over 0.1 eV lower (3% of a mean formation energy) in 6 of them, by at most 0.8 eV. The larger ones among them had had about 50 to 65 starts on PET-MAD, where later ones have 112."], "first_starts_that_became_something_else_on_PET-MAD": {"SiI2* + I*": 37, "SiI* + 2 I*": 20}, "formation_energy_eV": {"reaction": "3 HI(g) + SiH4(g) → SiI3* + 3.5 H2(g)", "rev-vdW-DF2": -3.58, "r²SCAN+rVV10": -3.64, "optB88-vdW": -3.62, "RPBE": -2.02, "range": "1.62 eV, 50% of their mean size (0.06 eV without RPBE)", "signs": "agree"}, "in_rev-vdW-DF2": {"bonded": "Si to 1 Si; I to 1 Zr (×2)", "bonds_to_the_slab_Å": {"Si2–Si(s)": [2.31], "I3–Zr(s)": [3.27], "I4–Zr(s)": [3.28]}, "own_bonds_Å": {"I1–Si2": 2.48, "Si2–I3": 2.56, "Si2–I4": 2.56}, "bader_charge_e": -0.42, "bader_charges_e": {"I1": -0.42, "Si2": 0.74, "I3": -0.37, "I4": -0.37}, "work_function_eV": {"clean": 4.95, "with_it": 4.48}, "d_band_centre_of_the_bonded_atoms_when_clean_eV": 1.29, "largest_move_of_a_slab_atom_Å": 0.29, "wavenumbers_cm-1": "22 25 42 43 52 55 65 76 111 293 303 385", "poses_and_their_eV_above_it_on_the_structures_mesh": [["Si to 1 Si; I to 1 Zr (×2)", 0.0], ["I to 1 Zr (×2); Si to 1 Si", 0.0], ["Si to 1 Si; I to 1 Zr (×2)", 0.04], ["I to 1 Zr (×2); Si to 1 Si", 0.04]], "structure_Å": "I1 0.00 0.00 3.19; Si2 1.60 -1.08 1.62; I3 3.98 -0.26 2.04; I4 1.73 -3.60 2.04; Si(s) 1.58 -1.07 -0.69; Zr(s) 4.32 -0.66 -1.20; Zr(s) 2.24 -3.76 -1.20"}, "doubts": ["Some of these results are doubtful; see the notes after them."], "notes_on_the_results": {"doubts": ["In DFT 1 of its 6 starts didn't stay whole, and the lowest of those became SiI* + 2 I*, so this minimum may be a high and short-lived one, whose energy is no guide to how strongly the face binds it."]}, "run_times": ["a search for a fragment's poses with the learned potential PET-MAD (58 atoms): 244 s on 16 vCPUs (AMD EPYC).", "relaxations with a learned potential, and not DFT (58 atoms): 17 s on one shared H100.", "rev-vdW-DF2 relaxation of a slab, 7 runs (54 to 58 atoms): 18 to 143 s each on 16 vCPUs (AMD EPYC, Intel Xeon).", "rev-vdW-DF2 single point on a slab, with a search for lower electronic states, 3 runs (54 to 58 atoms): 11 to 97 s each on 16 vCPUs (AMD EPYC).", "r²SCAN+rVV10 single point on a slab, with a search for lower electronic states, 2 runs (54 to 58 atoms): 92 to 105 s each on 16 vCPUs (AMD EPYC, Intel Xeon).", "optB88-vdW single point on a slab, with a search for lower electronic states, 2 runs (54 to 58 atoms): 35 to 50 s each on 16 vCPUs (Intel Xeon).", "RPBE single point on a slab, with a search for lower electronic states, 2 runs (54 to 58 atoms): 16 to 36 s each on 16 vCPUs (AMD EPYC, Intel Xeon).", "rev-vdW-DF2 force constants of an adsorbate by finite differences in the DFT code (58 atoms): 528 s on 16 vCPUs (Intel Xeon)."]}